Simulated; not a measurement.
{"formula": "Rb2TeBr6", "space_group": "Fm-3m", "property": "the band gap as a Kohn–Sham gap plus an explicit derivative discontinuity", "method": {"name": "the GLLB-SC potential, starting from the crystal as relaxed in r²SCAN+rVV10", "program": "GPAW 26.7.0", "run_in": "GLLB-SC", "in_general": "Kuisma and colleagues' potential (2010) models exact exchange, and jumps when an electron is added. It runs self-consistently on the ground state's structure, in any antiferromagnetic order, without spin–orbit coupling. Against measured gaps (Tran and Blaha's list, 2017), at measured cells, ours err by 0.35 eV without bias for 29 common s–p semiconductors. They average 0.8 eV too high for 19 wide-gap insulators, and 0.9 too low for four copper(I) compounds. GPAW gives the levels and the discontinuity, and our own scripts find the band edges. Any check in JDFTx uses pseudopotentials from an atomic solver of our own, since it can't read GPAW's files."}, "values": {"band_gap_in_GLLB-SC_in_eV": 2.98, "excess_of_the_least_direct_gap_over_the_band_gap_in_GLLB-SC_in_eV": 0.3}, "structure": {"cell": {"a": 10.701}, "sites": [["Rb", "8c", 0.25, 0.25, 0.25], ["Te", "4a", 0, 0, 0], ["Br", "24e", 0.2528, 0, 0]], "relaxed_in": "r²SCAN+rVV10", "starting_structure": "a calculated one from the Materials Project"}, "notes_on_the_results": {"notes": ["Band gap in GLLB-SC, by GPAW, on the structure that r²SCAN+rVV10 gave: 2.98 eV, indirect, from W to L. The least direct gap is 3.28 eV, at L.", "The Kohn–Sham levels lie 2.13 eV apart, and the derivative discontinuity raises the empty ones by 0.85 eV.", "Band gap in r²SCAN+rVV10 itself, by our DFT code in the ground state: 2.01 eV, indirect, from W to L."]}, "run_times": {"this_calculation": ["GPAW, GLLB-SC ground state and band-edge search (9 atoms, 3×3×3 k-mesh): 3.1 min on 16 vCPUs (AMD EPYC)."]}}